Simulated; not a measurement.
{"formula": "UPdSb", "space_group": "P6_3/mmc", "property": "magnetic ground state among collinear orders", "method": {"name": "r²SCAN", "program": "dft", "known_error": "On compounds of Ce, Yb and the actinides in our tests, it told rightly whether a magnet has a net moment or is an antiferromagnet in 29 of 41, and gave moments to 30 of 43 that have no magnetic order."}, "notes": ["The moments are spins alone, and a site's is that within a sphere whose radius is about 0.4 of its atom's shortest bond.", "The values with spin–orbit coupling rest on a further run, with no atom moved and the spins started along c. All the others leave it out.", "The polarisation is averaged over about 0.1 eV.", "A real form can lie above another if it is made at high pressure or temperature. DFT can also misrank two forms, as r²SCAN puts rutile above anatase, and hcp Co above bcc.", "A partly filled 5f shell has several states in r²SCAN, and a calculation can end in one that is up to 0.1 eV per atom above the lowest, with another gap and another ranking of the magnetic orders. In our tests, r²SCAN's volumes for metals with moments on uranium ran from 4% too small to 7% too large.", "The moments on uranium are the spins alone, without the orbital moment, which opposes the spin and is usually as large or larger. The real moments on uranium, and their order, may be quite different, and in many such metals they vanish.", "DFT can miss strong correlation in the 5f bands of uranium, so the real states at the Fermi level may be quite different.", "r²SCAN can give a metal moments that are too large, or that the real one lacks, and can choose the wrong order."], "caution": "Some of these results are doubtful; see the notes after them.", "values": {"magnetic_order": "ferromagnetic", "kind_of_order_is_decided_in_this_method": false, "net_moment_μB_per_formula_unit": 3.01, "magnetisation_T": 0.49, "site_moments_μB": {"U": 2.72, "Sb": -0.05}, "spin_polarisation_at_fermi_level_percent": 95, "with_spin_orbit": {"sizes_of_spin_moments_μB": {"U": 2.59}, "net_spin_moment_μB_per_formula_unit": 2.91}, "without_it_on_the_same_k_points": {"sizes_of_spin_moments_μB": {"U": 2.73}, "net_spin_moment_μB_per_formula_unit": 3.02}, "list_of_orders_from_another_structure_or_filling": [{"order": "spins opposed in none of the U–U pairs at 3.83 Å and 2/3 at 4.63 Å", "energy_meV_per_magnetic_atom": -52}, {"order": "parallel spins", "energy_meV_per_magnetic_atom": 0}, {"order": "spins opposed in all of the U–U pairs at 3.83 Å and 2/3 at 4.63 Å", "energy_meV_per_magnetic_atom": 6.1}, {"order": "spins opposed in all of the U–U pairs at 3.83 Å and none at 4.63 Å", "energy_meV_per_magnetic_atom": 7.2}]}, "structure": {"cell": {"a": 4.618, "c": 7.711}, "sites": [["U", "2a", 0, 0, 0], ["Pd", "2c", "1/3", "2/3", 0.25], ["Sb", "2d", "1/3", "2/3", 0.75]], "relaxed_in": "r²SCAN", "starting_structure": "a calculated one from the Materials Project"}, "ground_state": {"method": "r²SCAN", "program": "dft", "energy_above_hull_meV_per_atom": 29}, "notes_on_the_results": {"notes": ["By their coarse meshes of k-points, the list's energies can be several meV off.", "The runs in the list of orders had another structure, spin state or filling of the orbitals than the ground state, so their energies don't measure the coupling of its spins.", "The crystal lies 29 meV per atom above another structure of this formula, one from our own calculations in space group P6_3mc.", "The magnetic order is undecided, since the states that were compared may fill their orbitals differently. The values are for the one that ends lowest.", "This is the lowest state found from 12 collinear starts. The list's distances and energies, per U, are from rougher runs with fewer k-points, on one structure close to the final one. With the two compared states relaxed and with the full k-points, the best other state lies 23 meV per U higher. The list leaves out further states, from +8.3 up.", "Parallel spins gain 45 meV per U by a distortion that changes the crystal's symmetry, to which an opposed order led. Much of that gain may come from another filling of the f orbitals, and not from the atoms' moves.", "A distortion to a lower symmetry strains the crystal by up to 0.8% and shifts atoms by up to 0.01 Å, which is averaged out in the structure that is given.", "Another order, which lay 6.1 meV per U above parallel spins in the rougher runs, has no final run on this state's structure. So their lead may be smaller.", "The list has an opposed order 52 meV per U below parallel spins, and no final run has, so they probably reached different fillings of the orbitals. So the order is in doubt, and the final runs' difference needn't be a coupling of the spins.", "Spin–orbit coupling takes the ground state's density of states at the Fermi level from 0.40 to 0.54 per eV per atom."]}}